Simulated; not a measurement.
{"formula": "VRuGe", "space_group": "P-3m1", "property": "magnetic ground state among collinear orders", "method": {"name": "r²SCAN", "program": "dft", "known_error": "On metals of V to Ni other than oxides and halides in our tests, it told rightly whether a magnet has a net moment or is an antiferromagnet in 82 of 96, made strong magnets' net moments 14% too large on average, and gave moments to 13 of 22 that have no magnetic order. Its competing phases and elements may have used any of our builds. Put on one zero, their energies agreed within 0.13 meV per atom in nine of ten, but about one magnetic run in fifty ended in another state."}, "notes": ["The moments are spins alone, and a site's is that within a sphere whose radius is about 0.4 of its atom's shortest bond.", "A label such as V1 counts that element's sites, in the structure's order.", "Moments that are too large can reverse the polarisation's sign, as they do in iron.", "In our tests r²SCAN made most magnetic metals' net moments too large, a few by over half. A weak moment can be several times too large, and even a large one may not be real.", "r²SCAN's large moments on V made several metals' volumes over 5% too large in our tests."], "caution": "Some of these results are doubtful; see the notes after them.", "values": {"magnetic_order": "ferrimagnetic", "kind_of_order_is_decided_in_this_method": true, "net_moment_μB_per_formula_unit": 0.53, "magnetisation_T": 0.15, "site_moments_μB": {"V1": -0.92, "V2": 1.69, "Ru": 0.04}, "spin_polarisation_at_fermi_level_percent": -25, "list_of_orders": [{"order": "the ground state's order (spins opposed in all of the V1–V2 pairs at 2.57 Å, none of the V1–V1 pairs at 4.29 Å, none of the V2–V2 pairs at 4.29 Å and none at 5.14 Å)", "energy_meV_per_magnetic_atom": 0}, {"order": "spins opposed in all of the V1–V2 pairs at 2.57 Å, 2/3 of the V1–V1 pairs at 4.29 Å, 2/3 of the V2–V2 pairs at 4.29 Å and none at 5.14 Å", "energy_meV_per_magnetic_atom": 32}, {"order": "spins opposed in none of the V2–V2 pairs at 4.29 Å and all at 5.14 Å (1.3 μB on only half of the V)", "energy_meV_per_magnetic_atom": 78}]}, "structure": {"cell": {"a": 4.286, "c": 5.147}, "sites": [["V", "1a", 0, 0, 0], ["V", "1b", 0, 0, 0.5], ["Ru", "2d", "1/3", "2/3", 0.1902], ["Ge", "2d", "1/3", "2/3", 0.6943]], "relaxed_in": "r²SCAN", "starting_structure": "a calculated one from the Alexandria database"}, "ground_state": {"method": "r²SCAN", "program": "dft", "energy_above_hull_meV_per_atom": 72}, "notes_on_the_results": {"notes": ["By their coarse meshes of k-points, the list's energies can be several meV off.", "The polarisation is averaged over about 0.1 eV, and is negative since it favours the minority spin.", "The crystal's relaxation began in space group C2/m with 6 atoms in the primitive cell, and ended within 0.03 Å of the higher symmetry of space group P-3m1.", "Spins are opposed in all of the V1–V2 pairs at 2.57 Å.", "This is the lowest state found from nine collinear starts. The list's distances and energies, per V, are from rougher runs with fewer k-points, on the structure relaxed from parallel spins. Some spins of a parallel start turned over by themselves, so there is no relaxed parallel state to compare with. The list leaves out further states, from +89 up."]}}